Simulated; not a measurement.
{"formula": "Li2TlAgCl6", "space_group": "R3", "property": "spin–orbit splittings at the band edges", "method": {"name": "r²SCAN with spin–orbit coupling", "program": "dft", "known_error": "In our tests on 11 semiconductors with no atom heavier than tellurium, r²SCAN's split-off energies were typically 5% under the measured ones (in Carrier and Wei, arXiv:cond-mat/0403409), while its gaps are usually too narrow, and its spin splittings have had only one test against measurement (Sakano et al., arXiv:1205.3005)."}, "notes": ["The bands, and so the gap, were made self-consistent with spin–orbit coupling, with no atom moved.", "Coordinates of k are in the reciprocal axes of the conventional cell.", "The remaining notes are on the crystal's structure and ground state.", "r²SCAN puts Cu's and Ag's filled d levels too high, so such a compound's gap is typically 1 to 2 eV too narrow, and can close."], "caution": "Some of these results are doubtful; see the notes after them.", "structure": {"cell": {"a": 6.553, "c": 18.012}, "sites": [["Li", "3a", 0, 0, 0], ["Li", "3a", 0, 0, 0.4949], ["Tl", "3a", 0, 0, 0.6887], ["Ag", "3a", 0, 0, 0.202], ["Cl", "9b", 0.0038, 0.3181, 0.0923], ["Cl", "9b", 0.0112, 0.6374, 0.2598]], "relaxed_in": "r²SCAN", "starting_structure": "a calculated one from the Alexandria database"}, "values": {"r²SCAN_gap_without_the_coupling_eV": 1.36, "r²SCAN_gap_with_the_coupling_eV": 1.34, "valence_top_at": "near k = (0, 0, 0.25)", "conduction_bottom_at": "Γ", "valence_spin_splitting_meV": 29, "valence_spin_splitting_coefficient_α_eV_Å": 0.27, "conduction_spin_splitting_meV": 0, "conduction_spin_splitting_coefficient_α_eV_Å": "under 0.05"}, "ground_state": {"method": "r²SCAN", "program": "dft", "energy_above_hull_meV_per_atom": 6, "magnetic_order": "none"}, "notes_on_the_results": {"notes": ["r²SCAN's gap with the coupling, 1.34 eV, is well under HSE06's with spin–orbit coupling, 2.24, which can make the spin splittings many times too large.", "Without the coupling, neither edge is a threefold level that lies clear of the other bands, so no split-off energy is given.", "Spins at the valence edge: the band's two branches lie 29 meV apart. The edge lies 0.087 Å⁻¹ from Γ, where time reversal makes them meet, and 13 meV higher than the band there. Near Γ they part by 2αk, with a linear coefficient α of 0.27 eV Å along [0 0 1] and next to nothing across it. The spins keep mostly to one axis, along [0 0 1]. Their component along it makes up 100% of their squared length, with each direction of k weighted by its splitting squared. But the spin–orbit field that splits the branches keeps less to one axis than the spins do, since they follow it more fully along some axes than along others. The field's share, which is the largest α² over the sum of α² along α's three principal axes, is 95%, and counts as the overall share. Rashba's pattern makes up 0% of the spins' squared length, with the same weights.", "Spins at the conduction edge: the band's two branches lie within 1 meV of each other. Near Γ they have no splitting that is linear in k, or one with a coefficient under 0.05 eV Å. The fit gives about 0.018, which is too small to be resolved here."]}, "run_times": {"this_property": ["r²SCAN+SOC single point with band energies (10 atoms, 50 k-points, with a search for the band edges over many further k-points): 20 s on 16 vCPUs (Intel Xeon)."]}}